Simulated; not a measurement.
{"material": "amorphous SiO₂/largely crystalline HfO₂ with an oxide layer of 75% Sm and 25% Ga", "family": "dipole layers between amorphous silica and largely crystalline hafnia", "design": {"dopant": "Sm", "codopant": "Ga", "share": 25}, "added_cations_1e14_per_cm2": {"Ga": 1.81, "Sm": 5.44}, "method": "Learned potentials made this structure. NEP89 quenched the two films, and PET-MAD relaxed them, and then, with every mass set to 25 u, melted the middle of the stack at 5000 K, held it at 3200 K for 4.5 ps, cooled it to 1400 K in 9 ps and then to 100 K, and relaxed it. r²SCAN in our DFT code at 500 eV (PAW, Γ point, dipole correction) then relaxed it for up to 12 steps, towards 0.12 eV/Å. Atoms tagged 0 stayed where the potentials put them, and those tagged 2 moved as one body. The undoped stacks' and crystalline oxides' values were calculated beforehand in our DFT code, with the same PAW files. A threshold shift is the vacuum step of a blank, which is the same stack with a layer of HfO₂, less this stack's. The learned potential is poor for open 4f shells, so it melted Y in place of Sm, and only the DFT relaxation tells the two apart. There Sm is trivalent, with its 4f electrons held in the core, so their levels are left out of the gap.", "check_against_measurements": "This method missed its check: for six elements, differences between mean shifts were 0.32 V off, where 0.25 was allowed and predicting no change gives 0.44. That supports a large change's direction, and not its size. The other quantities are unchecked. No measured shift was compared for Ga. No measured shift was compared for Sm.", "limits": "There is no silicon channel, gate metal or fixed charge, and the layer was put at the interface by hand. The potentials have no explicit long-range electrostatics. PET-MAD's energies favour large dipoles more than r²SCAN's do, so it probably exaggerates differences between layers. The slab's free faces can set its gap. The melt's height is fixed by an assumed volume for each oxide, which the added thickness mostly repeats.", "note": "This is one small glass. Its step scatters from glass to glass by 0.6 to 1.2 V, depending on the layer, so only the mean of many is a prediction. A state's shares are as our DFT code divides it among the atoms, and another division would give other shares.", "caution": "Some of these results are doubtful; see the notes after them.", "zero_of_the_shifts": "The blank only adds HfO₂ to HfO₂, which should shift nothing, yet its vacuum step lies 0.26 ± 0.05 V from that of the stack with no layer, for an unknown cause. So the zero of these shifts is unsure by about that much, and those from the blank were mostly more negative than the measured ones.", "threshold_shift_of_all_cells_V": {"mean": -0.354, "standard_error": 0.072, "cells": 126, "mean_from_the_stack_with_no_layer": -0.102}, "r2SCAN": {"vacuum_step_hafnia_less_silica_eV": -1.097, "slab_gap_eV": 3.691, "highest_filled_state_shares": {"Si": 0.01, "O": 0.92, "Hf": 0.01, "Sm": 0.07, "Ga": 0.0}, "lowest_empty_state_shares": {"Si": 0.0, "O": 0.4, "Hf": 0.6, "Sm": 0.0, "Ga": 0.0}, "threshold_shift_V": -0.744, "largest_force_left_eV_per_angstrom": 0.084, "dopants": {"Ga": {"effective_coordination_number": 4.16, "oxygen_bond_angstrom": 1.871, "share_of_its_oxygens_on_Si": 0.25, "share_of_its_oxygens_on_Hf": 0.5}, "Sm": {"effective_coordination_number": 5.43, "oxygen_bond_angstrom": 2.335, "share_of_its_oxygens_on_Si": 0.39, "share_of_its_oxygens_on_Hf": 0.48}}, "Si_O_Si_bridges": 44, "oxygens_on_one_Si": 8, "O_O_bonds": 0}, "structure_from_the_learned_potentials": {"cell_angstrom": [10.5, 10.5, 29.0], "elements": "Si O O O O Si Si O O O Si O Si O O Si Si O Si Si O O O O O O O Si O O Si O O O O O O O Si O Si Si O O Si O Si O O O O Si O O O O Si O O O Si O O Si O O Si O O Si Si Si O O O O Hf O O Hf Hf O O O O O Hf O O O O O Hf O O O Hf O O O O O O Hf O O Hf Hf Hf O O O O O Hf O O Hf Hf Hf O O Hf O O Hf O O O O Hf Hf O O Hf O Hf O Hf Hf O Hf Hf O O O O Sm O O Sm Sm O O Ga O O O Sm Sm O O Ga Sm", "tags": "11111010010010001101010101001101001111001001101010010010000111100101101111211121121112111212112221221111212212122111111222222121212211222212222211111111111111111111", "positions_angstrom": [[7.758, 3.322, 12.858], [6.812, 6.863, 11.445], [2.408, 6.069, 12.352], [7.077, 9.307, 12.078], [8.682, 7.172, 13.534], [1.683, 9.349, 5.976], [9.126, 6.986, 9.634], [3.358, 4.165, 8.572], [4.925, 0.256, 5.734], [8.559, 8.446, 10.068], [9.61, 0.079, 6.161], [5.833, 0.377, 8.201], [2.956, 1.929, 11.518], [0.012, 7.313, 8.853], [5.95, 8.423, 5.405], [5.747, 9.278, 8.471], [8.457, 1.896, 10.061], [2.702, 3.482, 11.89], [7.364, 8.308, 6.249], [3.94, 0.748, 14.032], [2.105, 6.207, 7.82], [0.44, 4.369, 12.724], [8.967, 1.576, 5.983], [7.919, 2.813, 11.296], [4.511, 8.769, 7.525], [5.533, 8.821, 9.999], [7.072, 8.589, 7.832], [4.584, 9.181, 5.931], [7.84, 0.422, 10.263], [1.552, 1.14, 11.883], [1.116, 0.447, 8.282], [2.401, 0.381, 14.482], [8.209, 4.13, 6.673], [3.106, 8.949, 5.253], [0.627, 2.787, 15.121], [4.793, 5.208, 12.767], [9.061, 3.141, 13.907], [4.045, 1.224, 12.462], [8.014, 2.541, 6.905], [8.266, 6.064, 8.573], [8.163, 6.347, 12.264], [0.682, 6.831, 7.448], [0.907, 7.991, 6.37], [9.852, 10.038, 11.729], [6.008, 8.25, 11.438], [1.533, 2.036, 8.267], [8.355, 9.66, 11.112], [8.243, 2.182, 8.477], [1.446, 5.034, 10.165], [2.145, 10.183, 7.288], [6.48, 2.259, 6.497], [0.384, 0.558, 10.956], [10.131, 0.107, 7.718], [10.202, 5.732, 6.792], [7.681, 4.918, 12.791], [7.892, 6.78, 6.08], [8.597, 5.654, 7.024], [3.987, 2.076, 7.307], [8.492, 9.428, 5.841], [9.271, 6.201, 11.046], [1.672, 4.738, 11.763], [3.793, 6.176, 10.183], [10.061, 1.798, 10.327], [5.31, 1.259, 6.938], [0.48, 10.253, 5.282], [3.426, 1.89, 9.96], [3.064, 2.584, 8.505], [1.155, 10.292, 9.754], [4.569, 7.801, 12.235], [2.675, 5.5, 9.14], [3.97, 6.204, 11.853], [10.471, 3.963, 14.234], [0.201, 8.02, 16.207], [3.721, 8.071, 20.027], [1.968, 9.352, 21.933], [0.379, 8.02, 19.754], [7.156, 9.455, 18.168], [7.167, 8.039, 19.727], [8.966, 9.352, 21.931], [3.798, 9.552, 18.578], [2.026, 6.924, 19.644], [3.718, 9.026, 23.746], [5.276, 8.258, 18.007], [4.483, 6.923, 15.357], [7.268, 2.825, 19.71], [1.964, 1.379, 21.731], [0.144, 4.296, 18.499], [0.196, 5.502, 20.109], [3.692, 5.482, 20.024], [5.467, 4.1, 21.931], [7.261, 0.249, 20.062], [8.968, 4.104, 21.935], [5.439, 6.937, 19.694], [2.264, 8.021, 14.358], [3.717, 1.333, 23.686], [0.216, 6.585, 23.696], [3.719, 10.465, 22.215], [5.508, 3.206, 17.976], [7.217, 6.584, 23.691], [1.968, 4.104, 21.93], [2.245, 8.298, 17.916], [0.406, 0.316, 16.498], [2.426, 0.469, 17.993], [5.521, 1.725, 19.57], [0.22, 3.774, 23.745], [5.343, 5.733, 18.062], [5.467, 7.879, 23.321], [0.216, 10.467, 22.216], [7.206, 4.389, 18.223], [7.216, 3.774, 23.747], [5.429, 0.287, 18.153], [0.216, 9.027, 23.744], [8.965, 1.38, 21.735], [3.7, 0.272, 20.168], [3.718, 4.278, 18.238], [1.824, 5.641, 18.054], [1.822, 3.095, 18.037], [8.866, 1.582, 19.461], [9.036, 7.09, 19.627], [8.966, 7.88, 23.322], [8.968, 6.631, 21.737], [3.718, 6.584, 23.693], [5.466, 2.628, 23.321], [5.465, 1.379, 21.735], [0.217, 1.334, 23.688], [1.922, 1.656, 19.607], [7.215, 9.025, 23.746], [6.936, 5.265, 16.153], [5.465, 6.627, 21.738], [9.069, 5.806, 18.038], [8.967, 2.628, 23.321], [1.966, 7.881, 23.325], [0.228, 0.258, 19.684], [7.18, 5.498, 19.975], [0.218, 5.219, 22.222], [5.468, 9.35, 21.929], [3.718, 5.217, 22.22], [7.218, 1.333, 23.692], [0.443, 9.39, 17.952], [7.218, 5.216, 22.22], [1.966, 6.631, 21.74], [1.967, 2.629, 23.317], [7.218, 10.467, 22.218], [3.717, 3.775, 23.745], [6.56, 2.756, 13.722], [0.104, 2.784, 19.838], [0.055, 5.295, 15.185], [8.854, 6.814, 15.705], [4.212, 2.045, 14.983], [7.251, 8.132, 16.498], [2.027, 6.508, 15.914], [5.17, 4.15, 14.658], [9.194, 10.474, 14.449], [8.298, 0.644, 17.716], [5.859, 6.898, 16.567], [3.423, 4.413, 16.214], [3.709, 2.751, 19.686], [8.979, 3.23, 17.822], [0.578, 9.568, 14.557], [9.133, 1.486, 15.744], [9.078, 8.701, 18.304], [4.822, 9.907, 14.273], [4.037, 8.296, 14.182], [2.283, 1.892, 16.141]]}, "structure_after_r2SCAN": {"cell_angstrom": [10.5, 10.5, 29.0], "elements": "Si O O O O Si Si O O O Si O Si O O Si Si O Si Si O O O O O O O Si O O Si O O O O O O O Si O Si Si O O Si O Si O O O O Si O O O O Si O O O Si O O Si O O Si O O Si Si Si O O O O Hf O O Hf Hf O O O O O Hf O O O O O Hf O O O Hf O O O O O O Hf O O Hf Hf Hf O O O O O Hf O O Hf Hf Hf O O Hf O O Hf O O O O Hf Hf O O Hf O Hf O Hf Hf O Hf Hf O O O O Sm O O Sm Sm O O Ga O O O Sm Sm O O Ga Sm", "tags": "11111010010010001101010101001101001111001001101010010010000111100101101111211121121112111212112221221111212212122111111222222121212211222212222211111111111111111111", "positions_angstrom": [[7.64, 3.378, 12.678], [6.793, 6.857, 11.282], [2.497, 6.009, 12.329], [7.042, 9.28, 12.071], [8.663, 7.29, 13.301], [1.683, 9.349, 5.976], [9.122, 6.992, 9.616], [3.358, 4.165, 8.572], [4.925, 0.256, 5.734], [8.584, 8.452, 10.094], [9.61, 0.079, 6.161], [5.833, 0.377, 8.201], [2.957, 1.896, 11.492], [0.012, 7.313, 8.853], [5.95, 8.423, 5.405], [5.747, 9.278, 8.471], [8.423, 1.907, 10.047], [2.676, 3.43, 11.919], [7.364, 8.308, 6.249], [3.962, 0.683, 13.93], [2.105, 6.207, 7.82], [0.408, 4.478, 12.611], [8.967, 1.576, 5.983], [7.768, 2.941, 11.106], [4.511, 8.769, 7.525], [5.499, 8.861, 9.99], [7.072, 8.589, 7.832], [4.584, 9.181, 5.931], [7.853, 0.43, 10.333], [1.545, 1.123, 11.863], [1.116, 0.447, 8.282], [2.413, 0.316, 14.314], [8.209, 4.13, 6.673], [3.106, 8.949, 5.253], [0.481, 2.726, 14.811], [4.89, 5.103, 12.499], [9.009, 3.122, 13.552], [4.079, 1.166, 12.362], [8.014, 2.541, 6.905], [8.266, 6.064, 8.573], [8.123, 6.354, 12.135], [0.682, 6.831, 7.448], [0.907, 7.991, 6.37], [9.895, 10.01, 11.707], [6.002, 8.245, 11.388], [1.533, 2.036, 8.267], [8.354, 9.647, 11.164], [8.243, 2.182, 8.477], [1.463, 5.019, 10.148], [2.145, 10.183, 7.288], [6.48, 2.259, 6.497], [0.372, 0.574, 10.93], [10.131, 0.107, 7.718], [10.202, 5.732, 6.792], [7.595, 4.984, 12.771], [7.892, 6.78, 6.08], [8.597, 5.654, 7.024], [3.987, 2.076, 7.307], [8.492, 9.428, 5.841], [9.255, 6.128, 10.973], [1.704, 4.721, 11.729], [3.796, 6.224, 10.102], [10.02, 1.824, 10.376], [5.31, 1.259, 6.938], [0.48, 10.253, 5.282], [3.423, 1.884, 9.943], [3.064, 2.584, 8.505], [1.148, 10.299, 9.746], [4.576, 7.756, 12.154], [2.675, 5.5, 9.14], [4.027, 6.17, 11.744], [10.338, 3.957, 14.034], [0.051, 8.089, 15.887], [3.433, 8.139, 19.743], [1.666, 9.432, 21.604], [0.096, 8.114, 19.401], [6.863, 9.501, 17.838], [6.894, 8.103, 19.385], [8.664, 9.432, 21.603], [3.501, 9.591, 18.293], [1.737, 6.993, 19.324], [3.416, 9.106, 23.417], [4.969, 8.294, 17.706], [4.256, 6.842, 15.048], [6.97, 2.878, 19.421], [1.661, 1.459, 21.403], [-0.145, 4.343, 18.206], [-0.087, 5.598, 19.788], [3.405, 5.553, 19.722], [5.165, 4.18, 21.603], [6.948, 0.307, 19.738], [8.666, 4.184, 21.606], [5.151, 6.997, 19.383], [2.113, 8.076, 14.014], [3.414, 1.413, 23.357], [-0.086, 6.665, 23.368], [3.416, 10.545, 21.886], [5.232, 3.251, 17.667], [6.915, 6.664, 23.362], [1.666, 4.184, 21.602], [2.001, 8.316, 17.596], [0.103, 0.344, 16.141], [2.041, 0.445, 17.748], [5.235, 1.763, 19.244], [-0.083, 3.854, 23.416], [5.014, 5.779, 17.757], [5.164, 7.96, 22.993], [-0.086, 10.547, 21.888], [6.94, 4.418, 17.957], [6.913, 3.854, 23.418], [5.117, 0.332, 17.816], [-0.086, 9.108, 23.416], [8.662, 1.46, 21.406], [3.421, 0.347, 19.848], [3.42, 4.317, 17.985], [1.569, 5.665, 17.773], [1.517, 3.142, 17.796], [8.577, 1.636, 19.156], [8.772, 7.172, 19.307], [8.664, 7.96, 22.994], [8.666, 6.711, 21.409], [3.416, 6.664, 23.365], [5.164, 2.708, 22.992], [5.162, 1.459, 21.407], [-0.086, 1.414, 23.359], [1.586, 1.704, 19.316], [6.913, 9.105, 23.417], [6.698, 5.293, 15.939], [5.162, 6.707, 21.409], [8.783, 5.845, 17.77], [8.665, 2.709, 22.992], [1.664, 7.961, 22.997], [-0.115, 0.336, 19.388], [6.86, 5.566, 19.664], [-0.085, 5.299, 21.894], [5.166, 9.43, 21.601], [3.416, 5.298, 21.892], [6.915, 1.413, 23.364], [0.194, 9.436, 17.574], [6.915, 5.296, 21.891], [1.663, 6.711, 21.412], [1.665, 2.709, 22.989], [6.916, 10.547, 21.89], [3.414, 3.855, 23.417], [6.556, 2.707, 13.615], [-0.205, 2.869, 19.57], [-0.191, 5.227, 15.05], [8.63, 6.939, 15.531], [4.241, 1.966, 14.875], [6.876, 8.217, 16.151], [1.825, 6.483, 15.572], [5.063, 4.151, 14.54], [8.842, 10.409, 14.092], [7.988, 0.68, 17.426], [5.574, 6.925, 16.304], [3.133, 4.327, 15.948], [3.418, 2.792, 19.365], [8.693, 3.268, 17.551], [0.389, 9.636, 14.148], [8.721, 1.5, 15.368], [8.797, 8.689, 17.855], [4.822, 9.828, 14.142], [3.882, 8.311, 13.965], [2.163, 1.933, 15.906]]}, "notes_on_the_results": {"known_limit": "Where our DFT code holds a lanthanide's 4f shell in the core, it uses pslibrary's PAW files with an added f projector. That projector was set by agreement with VASP, so a repeat in VASP isn't wholly independent. "}, "run_times": ["melt and quench of 2 cells with the learned potential PET-MAD, 64 runs (164 atoms): 3,313 to 5,301 s each on 4 vCPUs (AMD EPYC, Intel Xeon).", "r²SCAN relaxation in our DFT code, 128 runs (164 atoms): 157 to 1,051 s each on 16 vCPUs (AMD EPYC, Intel Xeon).", "HSE06 single point in our DFT code, 4 runs (164 atoms): 526 to 1,251 s each on 16 vCPUs (AMD EPYC, Intel Xeon)."]}